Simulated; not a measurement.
{"formula": "ScVSbO6", "space_group": "C2/c", "property": "orbital make-up of the electronic states", "method": {"name": "r²SCAN+U (U = 1 eV on V), with Löwdin's projections of the states", "program": "our DFT code", "known_error": "In our tests on eleven compounds of Cr to Ni, VASP's U, which acts on other orbitals than our DFT code's, gave the d states 1 to 9 points more of the valence edge, in one made the lowest empty state another band's, and moved the d states' centre up by up to 0.4 eV and the anion's p down by up to 0.6 in the five where those were compared, while another choice of orbitals often changes a share by 10 to 60% of itself."}, "notes": ["Our DFT code projects the states on free atoms' orbitals, made orthogonal by Löwdin's method, and our own script averages over energy, so counts and shares are approximate.", "A shell's centre is the mean energy of the middle 80% of its filled states, over all its element's atoms, and its marks are the means around their 10% and 90% points. Its count includes its share of the bonds, so a formally empty shell has one too.", "What a shell has below the lowest energy that is counted, as in the 2s bands of N, O and F, is left out, so its count can be short.", "Energies are from the valence-band top, and states are counted down to −12 eV, or −17 for Sb 5s. A shell may have gaps between its marks, so its centre is a mean and needn't be a level. Weight in a distant band can pull a mark far out, and the centre too.", "The U lowers the filled states of the shell that it acts on and raises the empty ones, so these figures depend on its size.", "The shares of the highest filled and the lowest empty state are means over any states that are degenerate with them. Those within 0.3 eV can differ, since a flatter band nearby can outweigh that state.", "The rest of the states lies in shells that aren't named, such as most elements' outer s, or in no orbital, as between the atoms. Most metals' empty p shells aren't projected on, so their neighbours' counts and shares take in part of that weight.", "The d shell of Sc is wide enough to take in part of the neighbours' states, so its weight in the filled states can be too high.", "These states are calculated without spin–orbit coupling, which would split Sb 5p.", "The remaining notes are on the crystal's structure and ground state.", "r²SCAN+U can choose the wrong magnetic order, or give one to a crystal that really has none.", "A U can give moments to a compound with one d electron that really has none, as it does the metal SrVO₃, and VO₂, whose ions really pair.", "With a U, an order of the d orbitals can distort a crystal far more than it really does."], "caution": "The crystal's structure or ground state is in some doubt; see the notes after the results.", "structure": {"cell": {"a": 5.007, "b": 8.902, "c": 9.111, "beta": 90.72}, "sites": [["Sc", "4a", 0, 0, 0], ["V", "4e", 0, 0.3375, 0.25], ["Sb", "4e", 0, 0.664, 0.25], ["O", "8f", 0.1491, 0.4955, 0.1336], ["O", "8f", 0.1692, 0.1719, 0.1328], ["O", "8f", 0.184, 0.1754, 0.6352]], "relaxed_in": "r²SCAN+U (U = 1 eV on V)", "starting_structure": "a calculated one from the Alexandria database"}, "values": {"filled_shells": {"Sc 3d": {"electrons_per_atom": 1.1, "centre_eV": -3.97, "lower_mark_eV": -6.2, "upper_mark_eV": -1.9}, "V 3d": {"electrons_per_atom": 2.9, "centre_eV": -3.44, "lower_mark_eV": -6.1, "upper_mark_eV": -0.1}, "Sb 5s": {"electrons_per_atom": 0.7, "centre_eV": -8.86, "lower_mark_eV": -8.9, "upper_mark_eV": -6.6}, "Sb 5p": {"electrons_per_atom": 1.0, "centre_eV": -5.77, "lower_mark_eV": -6.4, "upper_mark_eV": -3.8}, "O 2p": {"electrons_per_atom": 5.0, "centre_eV": -3.54, "lower_mark_eV": -6.1, "upper_mark_eV": -1.7}}, "shares_within_0.3_eV_of_the_valence_band_top_percent": {"V 3d": 64, "O 2p": 30, "Sc 3d": 2, "Sb 5s": 1, "Sb 5p": 1, "the rest": 2}, "shares_within_0.3_eV_of_the_conduction_band_bottom_percent": {"V 3d": 77, "O 2p": 16, "Sc 3d": 3, "Sb 5s": 2, "the rest": 2}, "shares_of_the_highest_filled_state_percent": {"V 3d": 56, "O 2p": 38, "Sc 3d": 2, "Sb 5s": 1, "the rest": 2}, "shares_of_the_lowest_empty_state_percent": {"V 3d": 81, "O 2p": 8, "Sc 3d": 5, "Sb 5s": 3, "the rest": 2}, "other_spins_edge_below_the_valence_band_top_eV": 1.08, "other_spins_edge_above_the_conduction_band_bottom_eV": 0.66, "top_and_bottom_have_opposite_spins": false}, "ground_state": {"method": "r²SCAN+U", "program": "our DFT code", "energy_above_hull_meV_per_atom": 71, "magnetic_order": "ferromagnetic", "kind_of_order_is_decided_in_this_method": false}, "notes_on_the_results": {"notes": ["The remaining notes are on the crystal's structure and ground state.", "The crystal's relaxation began in space group P-31c with 18 atoms in the primitive cell, and didn't keep that symmetry.", "The magnetic order is undecided, since the lowest states are too close to rank with confidence.", "The gap depends on the order: in r²SCAN+U and on the same k-points, another state, with opposed spins and no net moment, has a gap that is 0.16 eV wider.", "The electrons with a U may settle in several states, and this is the lowest that a search found in this cell."]}, "run_times": {"this_property": ["Our DFT code, r²SCAN+U single point with density of states (18 atoms, 108 k-points, 1,014-point k-mesh for the density of states, spin-polarised): 70 s on 16 vCPUs (AMD EPYC)."]}}